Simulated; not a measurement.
{"formula": "Tm3Ni7B2", "space_group": "P6_3/mmc", "property": "electric field gradients and quadrupole couplings", "method": {"name": "r²SCAN", "program": "our DFT code", "known_error": "In our tests on 74 crystals, 83 quadrupole couplings of various elements lay typically 10% from the measured ones, and within 25% four times in five, though small ones can be far off."}, "notes": ["The gradients are for atoms at rest. Vzz is the tensor's principal value of largest size. A coupling is the size of eQVzz/h, for the isotope's tabulated quadrupole moment Q (Stone, IAEA, INDC(NDS)-0833, 2021). A site's number counts its element's sites in the structure's order.", "In our tests on five metals of lanthanides with 4f in the core, each relaxed in both codes, our DFT code's and VASP's gradients at atoms other than the lanthanide and Pt differed by up to a quarter, and small ones and their asymmetries by more.", "Any hyperfine field from the 4f moments of Tm is left out.", "The remaining notes are on the crystal's structure and ground state.", "Tm is calculated as trivalent, with its 4f electrons held in the core, so their moment and levels are left out. Its PAW file is pslibrary's, regenerated with an added f projector that was set by agreement with VASP."], "caution": "Some of these results are doubtful; see the notes after them.", "structure": {"cell": {"a": 4.988, "c": 14.1}, "sites": [["Tm", "2c", "1/3", "2/3", 0.25], ["Tm", "4f", "1/3", "2/3", 0.0325], ["Ni", "2a", 0, 0, 0], ["Ni", "12k", 0.1656, 0.3312, 0.6481], ["B", "2b", 0, 0, 0.25], ["B", "2d", "1/3", "2/3", 0.75]], "relaxed_in": "r²SCAN", "starting_structure": "a calculated one from the Materials Project"}, "values": {"sites": {"Tm1": {"Vzz_1e21_V_per_m2": null}, "Tm2": {"Vzz_1e21_V_per_m2": null}, "Ni1": {"Vzz_1e21_V_per_m2": -2.71, "asymmetry": 0.0, "isotope": "61Ni", "quadrupole_coupling_size_MHz": 10.6, "highest_NQR_line_MHz": 5.31}, "Ni2": {"Vzz_1e21_V_per_m2": -1.57, "asymmetry": 0.05, "isotope": "61Ni", "quadrupole_coupling_size_MHz": 6.15, "highest_NQR_line_MHz": 3.08}, "B1": {"Vzz_1e21_V_per_m2": -0.33, "asymmetry": 0.0, "Vzz_axis": "along c", "isotope": "11B", "quadrupole_coupling_size_MHz": 0.32, "highest_NQR_line_MHz": 0.16}, "B2": {"Vzz_1e21_V_per_m2": -0.47, "asymmetry": 0.0, "Vzz_axis": "along c", "isotope": "11B", "quadrupole_coupling_size_MHz": 0.466, "highest_NQR_line_MHz": 0.233}}}, "ground_state": {"method": "r²SCAN", "program": "our DFT code", "energy_above_hull_meV_per_atom": 0, "magnetic_order_without_4f_moments": "none"}, "notes_on_the_results": {"notes": ["In 10²¹ V/m², Vzz comes out as +22.9 (asymmetry 0.00) at Tm1 and −3.19 (asymmetry 0.00) at Tm2. That isn't given as a value, since the 4f electrons are frozen as a round shell, which leaves out their own gradient.", "By Löwdin's projections, B1's p orbital along the axis of Vzz holds 0.97 electrons, and the two across it 0.92 each on average; B2's p orbital along the axis of Vzz holds 1.01 electrons, and the two across it 0.92 each on average. These counts move charge from anions to cations, so they compare only between sites with like neighbours, and to about 0.03 electron. In our tests an imbalance of under 0.2 electron followed the gradient poorly.", "The gradient at Ni1 and Ni2 is less sure than the known error says. In our repeats of gradients over 0.3 × 10²¹ V/m² that passed our other checks, our DFT code's and VASP's sizes differed by over a quarter at 17 of 48 sites of Ni and 12 of 44 of Ir, against 4% of all others.", "At Ni1 and Ni2, a coarser mesh of k-points may change the gradient by up to a quarter, or by 0.04 × 10²¹ V/m² where it is small."]}, "run_times": {"this_property": ["Our DFT code, r²SCAN single point with electric field gradients, 2 runs (24 atoms): 20 s (400 k-points) and 23 s (845 k-points) on 16 vCPUs (AMD EPYC).", "Our DFT code, r²SCAN single point (24 atoms, 400 k-points): 29 s on 16 vCPUs (AMD EPYC).", "Together these used 19 vCPU-minutes."]}}